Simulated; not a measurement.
{"formula": "AlF3", "space_group": "P4/nmm", "property": "Bader charges", "method": {"name": "r²SCAN, with Bader's analysis of the density", "program": "our DFT code", "known_error": "In our tests on over 100 crystals, our DFT code's and VASP's mean charges of an element differed by 0.01 e in the median, and by about 0.3 e at most, in perchlorates, where our DFT code's match a calculation with all the electrons."}, "notes": ["A Bader charge is not an oxidation state: in a salt it's usually smaller, and in an alloy it also counts how the atoms share the space.", "Our own script averages the atoms' charges, and gives any maximum of the density on a bond between two like atoms of a non-metal or metalloid to those atoms.", "The remaining notes are on the crystal's structure and ground state.", "A real form can lie above another if it is made at high pressure or temperature. DFT can also misrank two forms, as r²SCAN puts rutile above anatase, and hcp Co above bcc.", "The gap of a halide in r²SCAN is typically 25 to 35% too narrow, by our tests."], "values": {"mean_charges_e": {"Al": 2.66, "F": -0.89}, "mean_basin_volumes_Å3": {"Al": 3.0, "F": 14.0}}, "structure": {"origin_choice": 2, "cell": {"a": 10.2, "c": 7.188}, "sites": [["Al", "2c", 0.25, 0.25, 0.0907], ["Al", "2c", 0.25, 0.25, 0.5876], ["Al", "4d", 0, 0, 0], ["Al", "8i", 0.25, 0.5864, 0.6715], ["F", "2c", 0.25, 0.25, 0.3378], ["F", "2c", 0.25, 0.25, 0.8412], ["F", "4f", 0.75, 0.25, 0.2448], ["F", "8h", 0.1267, 0.8733, 0.5], ["F", "8i", 0.25, 0.0764, 0.5887], ["F", "8j", 0.1212, 0.1212, 0.0909], ["F", "16k", 0.0516, 0.6225, 0.1629]], "relaxed_in": "r²SCAN", "starting_structure": "a measured one from the Crystallography Open Database"}, "ground_state": {"method": "r²SCAN", "program": "our DFT code", "energy_above_hull_meV_per_atom": 23, "magnetic_order": "none"}, "notes_on_the_results": {"notes": ["The basins leave out 4% of the cell, where the density is under 0.001 electrons per bohr³.", "The remaining notes are on the crystal's structure and ground state.", "The crystal lies 23 meV per atom above another structure of this formula, a measured one (COD 1000467) in space group R-3c."]}, "run_times": {"this_property": ["Our DFT code, r²SCAN single point with Bader charges (64 atoms, 54 k-points): 25 s on 16 vCPUs (AMD EPYC)."]}}